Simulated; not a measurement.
{"step": "Hf(NH3)I4* → Hf(NH2)I4* + H*", "face": "HfN(100)", "about": "Part of a network of reactions for the thermal atomic layer deposition of HfN on itself. The slab was cut from the crystal at rev-vdW-DF2's lattice (a = 4.529 Å), and is 6.9 Å thick, with its lowest 50% of atoms held and Hf and N outermost. In rev-vdW-DF2 it had the lowest surface energy of 6 endings with the film's own formula, of 6 low-index faces that aren't polar, each in its smallest cell. In rev-vdW-DF2's tests of this slab with Cl, CO and an adatom, a finer k-mesh than the energies' moved an energy of adsorption by up to 0.02 eV (1.1%), a wider cell (where the site was the same) by 0.01 eV (0.6%), and more held layers by 0.07 eV (3.0%), where the percentages are of those energies' mean size. Its low work function can bring the program's warning of density in the vacuum, but 7.5 Å more vacuum moved the energies of NH₃, NH₂ and Br by at most 0.001 eV (0.1% of their binding). Vibrations are taken on a rigid slab, so by the reduced mass the stretch of a bond to one of its N, other than H's, can be a quarter or more too low.", "method": "Plane-wave PAW DFT in our DFT code. rev-vdW-DF2 made the structures and vibrations, from starts that learned potentials proposed, and r²SCAN+rVV10, optB88-vdW and RPBE are single points on those structures. optB88-vdW is close kin to rev-vdW-DF2, so their agreement shows little, and RPBE has no dispersion, so it binds large fragments too weakly. A star marks what is adsorbed. Each fragment is alone in its cell on a clean face, where a film that grows is crowded and rough. Energies are electronic, with no zero-point energy unless they say so. The slab is Hf40N40, with its lowest 40 atoms held, in a cell of 1.03 nm² by 25 Å, with a dipole correction. Its k-mesh is 2×2 shifted for structures and 3×3 for energies, which are extrapolated from a Gaussian smearing of 0.2 eV. Each energy had a search for lower electronic states. rev-vdW-DF2's also tested for a magnet, and the other methods have spin only where it found one. Wavenumbers are with the slab held still, so by the reduced mass the stretch of a bond to one of its atoms is too low, by up to about half where that atom is much the lighter. Reactants and products are each at their lowest found, and apart, from runs that aren't among those timed here. Atoms count as bonded within 1.22 times the sum of their covalent radii plus 0.1 Å, and hollows of different stacking aren't told apart.", "search": "The learned potential PET-MAD began 18 scans and 40 guesses with the bonds half made, and refined the lowest, which it also tried at 24 other places. Another learned potential climbed from 32 copies of the lowest tops. DFT tried 3 of the lowest paths, and a lower one may exist. Moves between sites and conformers are taken to be faster than the step. One calculator jumped between all these structures, which is the likely cause of any warning on its trajectory's energy.", "known_errors": ["Against 15 barriers of small molecules on Ru, Rh, Ir and NiAl, derived from measurements (three are those of functionals that match molecular beams, one of them RPBE), the mean absolute error was 0.41 eV (46% of the mean size) in rev-vdW-DF2, 0.50 (55%) in r²SCAN+rVV10, 0.35 (39%) in optB88-vdW and 0.16 (18%) in RPBE. On average rev-vdW-DF2 put the 7 from the gas 0.56 eV (77%) too low, the 5 splittings on the surface 0.29 eV (31%) too low and the 3 recombinations 0.28 eV (22%) too high. In rev-vdW-DF2, 29 differences between them of over 0.2 eV (0.87 on average) were 58% off, and 86% had the right sign. So rev-vdW-DF2 missed our pass mark (0.2 eV and 25%, with differences under 50% off and 85% right in sign). RPBE met it. Trends between faces are barely tested. No measured case had a halogen, a precursor or a large ligand, or was on Mo or a silicide.", "In all 26 whole reactions that were checked against tabulated enthalpies (of metal halides, carbonyls and RuO₄), all four methods put the way from the gaseous precursor to the film too far uphill, by a mean 1.6 to 1.9 eV a molecule (47% to 57% of the mean size). Their spread doesn't show this error, and how it's shared among the steps is unknown.", "A random 162 steps were searched again on PET-MAD alone, about three times as hard and from another seed. In rev-vdW-DF2 its top was over 0.1 eV lower (about 14% of a typical barrier) in 24, and that much higher in 11. Only 10 of the lower ones were converged saddles that lead to the products, and those were at most 0.5 eV lower.", "As a test of the program alone, VASP made r²SCAN+rVV10 single points on the same structures for 1099 steps of smaller fragments without spin. Its barriers differed from our DFT code's by a mean 0.004 eV (0.6% of their mean size), and by at most 0.03."], "outcome": "The top is a saddle that was converged on DFT's forces, with a negative curvature along its mode. DFT relaxations from its two sides gave the structures before and after it. Those could stop at 0.05 eV/Å, so either may be a shelf and no true minimum.", "top_above_the_reactants_eV": {"rev-vdW-DF2": 1.71, "r²SCAN+rVV10": 1.81, "optB88-vdW": 1.77, "RPBE": 1.72, "range": "0.10 eV, 6% of their mean size (0.10 eV without RPBE)"}, "reaction_energy_eV": {"rev-vdW-DF2": -0.41, "r²SCAN+rVV10": -0.66, "optB88-vdW": -0.57, "RPBE": -0.61, "range": "0.25 eV, 44% of their mean size (0.25 eV without RPBE)", "signs": "agree"}, "rates": {"about": "By transition-state theory, at kT/h over the highest in free energy of the top and the two sides, with no tunnelling, diffusion or count of equivalent paths. Where two fragments meet, a constant is per site, and is to be multiplied by both coverages. The adsorbate's atoms vibrate harmonically on a rigid slab, with imaginary modes and those under 50 cm⁻¹ raised to that, which understates the entropy of what is loosely bound.", "°C": [200, 300, 400], "forward": {"rev-vdW-DF2_zero_point_change_to_the_top_eV": -0.16, "rev-vdW-DF2_prefactor_over_the_top_at_300_°C_per_s": "1.1e+12", "log10_rate_constant_per_s": {"rev-vdW-DF2": [-4.4, -1.6, 0.5], "r²SCAN+rVV10": [-5.5, -2.4, -0.3], "optB88-vdW": [-5.1, -2.1, 0.0], "RPBE": [-4.6, -1.7, 0.4], "range": [1.1, 0.8, 0.8], "range_without_RPBE": [1.1, 0.8, 0.8]}}, "backward": {"rev-vdW-DF2_zero_point_change_to_the_top_eV": 0.02, "rev-vdW-DF2_prefactor_over_the_top_at_300_°C_per_s": "5.3e+12", "log10_rate_constant_per_s": {"rev-vdW-DF2": [-10.1, -6.1, -3.3], "r²SCAN+rVV10": [-13.8, -9.2, -5.9], "optB88-vdW": [-12.4, -8.1, -5.0], "RPBE": [-12.4, -8.0, -4.9], "range": [3.7, 3.1, 2.6], "range_without_RPBE": [3.7, 3.1, 2.6]}}}, "in_rev-vdW-DF2": {"apart": {"Hf(NH3)I4*": "Hf to 4 Hf and 1 N; I to 1 Hf (×4)", "Hf(NH2)I4*": "Hf to 4 Hf and 1 N; I to 1 Hf (×3); N to 1 Hf", "H*": "H to 1 Hf"}, "along_the_path": {"before": {"eV_against_the_top_on_the_structures_mesh": -0.56, "parting_N6–H7_Å": 1.04, "bonded": "Hf to 4 Hf and 1 N; I to 1 Hf (×3); N to 1 Hf"}, "top": {"eV_against_the_top_on_the_structures_mesh": 0.0, "parting_N6–H7_Å": 1.38, "bonded": "Hf to 4 Hf and 1 N; I to 1 Hf (×3); N to 1 Hf; H to 1 Hf"}, "after": {"eV_against_the_top_on_the_structures_mesh": -0.67, "parting_N6–H7_Å": 2.4, "bonded": "Hf to 4 Hf and 1 N; I to 1 Hf (×3); N to 1 Hf; H to 1 N"}}, "at_the_top": {"bonds_to_the_slab_Å": {"Hf1–N(s)": [2.28], "Hf1–Hf(s)": [3.11, 3.31, 3.32, 3.45], "I2–Hf(s)": [2.93], "I4–Hf(s)": [2.91], "I5–Hf(s)": [2.91], "N6–Hf(s)": [2.3], "H7–Hf(s)": [2.11]}, "own_bonds_Å": {"Hf1–I2": 2.91, "Hf1–I3": 2.89, "Hf1–I4": 2.91, "Hf1–I5": 2.91, "Hf1–N6": 2.47, "N6–H8": 1.03, "N6–H9": 1.03}, "bader_charge_e": -0.76, "bader_charges_e": {"Hf1": 1.72, "I2": -0.59, "I3": -0.61, "I4": -0.57, "I5": -0.57, "N6": -1.29, "H7": 0.4, "H8": 0.38, "H9": 0.38}, "work_function_eV": {"clean": 2.87, "with_it": 4.63}, "d_band_centre_of_the_bonded_atoms_when_clean_eV": 1.44, "largest_move_of_a_slab_atom_Å": 0.15, "wavenumbers_cm-1": "1463i 29 34 35 35 58 71 73 87 98 103 113 121 130 132 139 153 327 447 494 658 797 1257 1454 1517 3313 3380", "structure_Å": "Hf1 0.00 0.00 2.36; I2 2.55 -1.27 2.92; I3 -0.63 0.32 5.16; I4 -1.29 -2.56 2.81; I5 1.28 2.57 2.81; N6 -2.20 1.10 2.16; H7 -3.17 1.58 1.29; H8 -2.72 0.44 2.76; H9 -1.99 1.91 2.76; Hf(s) 1.26 1.92 -0.02; Hf(s) 2.26 -1.14 0.01; Hf(s) -1.73 0.86 -0.08; Hf(s) -0.79 -2.18 -0.02; N(s) 0.25 -0.13 0.09"}}, "run_times": ["a search for a fragment's poses with the learned potential PET-MAD (89 atoms): 612 s on 16 vCPUs (Intel Xeon).", "a search for a step's saddles with the learned potential PET-MAD (89 atoms): 1,351 s on 16 vCPUs (AMD EPYC).", "rev-vdW-DF2 search for a saddle and its ends in our DFT code, with the learned potential PET-MAD choosing the steps (89 atoms): 1,617 s on 16 vCPUs (Intel Xeon).", "rev-vdW-DF2 relaxation of a slab in our DFT code (80 atoms): 41 s on 16 vCPUs (AMD EPYC).", "rev-vdW-DF2 single point on a slab in our DFT code, with a search for lower electronic states, 3 runs (80 to 89 atoms): 50 to 670 s each on 16 vCPUs (AMD EPYC, Intel Xeon).", "r²SCAN+rVV10 single point on a slab in our DFT code, with a search for lower electronic states, 2 runs (80 to 89 atoms): 185 to 199 s each on 16 vCPUs (AMD EPYC).", "optB88-vdW single point on a slab in our DFT code, with a search for lower electronic states, 2 runs (80 to 89 atoms): 68 to 102 s each on 16 vCPUs (AMD EPYC).", "RPBE single point on a slab in our DFT code, with a search for lower electronic states, 2 runs (80 to 89 atoms): 60 to 66 s each on 16 vCPUs (AMD EPYC).", "searches for saddles and their ends with a learned potential, and not DFT (89 atoms): 17 s on one shared H100.", "rev-vdW-DF2 force constants of an adsorbate by finite differences in our DFT code, 2 runs (89 atoms): 459 to 841 s each on 16 vCPUs (AMD EPYC)."]}